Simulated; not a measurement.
{"title": "The resistivity that dilute Pd adds to CoSi2", "method": "Plane-wave PAW DFT in our DFT code, at 570 eV with a Fermi–Dirac smearing of 0.1 eV. In a small cell of 81 sites, r²SCAN relaxed each defect from one or more shaken starts with no symmetry, and the lowest end was searched for lower electronic and magnetic states in each functional but LAK, which is run without spin, and only where r²SCAN finds no moment. A moment that gains under 0.01 eV is dropped. That form, and up to two within 0.2 eV of it, were then relaxed with their symmetry held in a large cell of 192 sites at the crystal's own lattice, which chose between them. The resistivity is that of a lone defect in the infinite metal, to all orders in the large cell's self-consistent potential (on 4×4×4 k-points), and is averaged over its equivalent sites and orientations. One at.% is one defect for each 100 of the crystal's atoms. Between the sites, a separate search in that small cell began from the host's own relaxed interstitials, with the guest in the place of a neighbouring host atom. Up to five of its lowest new ends were further starts, and were ranked in the large cell too. One is taken if it's lower by about 0.02 eV or more. PBEsol, RPBE and LAK take the same structure, scaled to their own volume of the crystal. It's the cold, dilute limit, with no phonons, clusters or Kondo effect, and with no spin–orbit coupling unless that is named.", "our tests": "In our r²SCAN tests on about ten symmetric defects in six good metals, a denser mesh or a smearing of 0.04 eV changed the resistivity by at most 2%, and a cell of half the size by at most 4% (or 5% for one very weak scatterer). On 28 impurities' places, about twice as many fresh starts of the same kinds found nothing lower by more than about 0.01 eV, but other kinds of start often did. The functionals' spread is no bound on the error. Every guest between the sites also had a separate search, which began with it in a host atom's place. That found a lower form for about one in twelve, all in compounds, and their records give that form or tell of it. About half of all the guests between the sites also had a wider search in VASP, which led to a form lower than ours for about 4% of them, so some of the rest probably have one too. Where H, B, C, N, O, F, P, S, Cl or Ar stands for a host atom, it was also searched from farther off that site. That found a lower form or pair at about one site in five, as their records say. Other guests had that search only in a few roomy hosts. About 600 of the searched sites also had a wider search in VASP, which led to a still lower form or pair at about 4% of them, so some of the rest probably have one too.", "lab check": "This method passed its lab check on elemental metals. The main method differed from the measured residual resistivities of 67 solutes and vacancies, in 12 elemental metals, by 30% on average, where our limit for passing is 35%. The 6 vacancies were off by a factor of 1.6 on average (5 too high), and the 12 solutes in cobalt by a factor of 1.6 on average (11 too low). The worst was a magnetic solute, too low by a factor of 4.9 in r²SCAN, but within a quarter in three other functionals. The main method differed from 6 less certain values, among them Ru's only two, by a factor of 2.3 on average. We found no measurement for Rh, Ir or a compound.", "host": {"formula": "CoSi2", "structure": "fluorite", "space group": "Fm-3m (225)", "a, b and c in r²SCAN, Å": [5.316, 5.316, 5.316]}, "defects": [{"defect": "Pd as an extra atom that has pushed Co off its site", "the added resistivity in the dilute limit, in µΩ·cm per at.%, as a mean over directions": {"r²SCAN": 11.3, "PBEsol": 11.2, "RPBE": 11.6, "LAK": 11.8}, "the methods' range, as % of their mean": 5, "that resistivity from the small cell, in r²SCAN": {"relaxed": 12.2}, "the relaxed defect, in r²SCAN": {"nearest atoms' distances from it, Å (and those of their sites in the perfect crystal)": ["4 Si at 2.46 (2.28)", "4 Si at 2.46 (2.32)", "1 Co at 2.63 (0.03)"], "largest move of a host atom, Å": 2.66, "its distance from the nearest site, which is Co's, Å": 0.03, "host atoms that moved over 1 Å": ["Co by 2.66 Å, to 2.30 Å from the nearest site, which is Si's"], "swelling of the crystal at a fixed number of sites, Å³, from the stress": 11.4, "Bader charge, e": -1.4, "host atoms' median Bader charges, e": {"Co": -1.17, "Si": 0.59}}, "search": {"starts": 2, "of which ended in this form": 1, "next lowest ends, in r²SCAN": [{"eV higher, in the large cell": 0.52, "nearest atoms": {"Si": 8, "Co": 6}, "shortest distance, Å": 2.5}]}, "doubts": ["Some of these results are doubtful; see the notes after them."], "notes_on_the_results": {"doubts": ["A host atom has moved 2.66 Å from its site, so the method is less reliable for it.", "In r²SCAN the pair of the guest and the pushed atom is hardly bound, if at all, as its energy is +0.13 eV against two separate defects, Pd on the Co site and an extra Co atom."]}}, {"defect": "Pd on the Co site", "the added resistivity in the dilute limit, in µΩ·cm per at.%, as a mean over directions": {"r²SCAN": 4.22, "PBEsol": 3.64, "RPBE": 3.99, "LAK": 5.04}, "the methods' range, as % of their mean": 33, "that resistivity from the small cell, in r²SCAN": {"relaxed": 4.49, "with the host's atoms left on their sites": 0.555}, "the relaxed defect, in r²SCAN": {"nearest atoms' distances from it, Å (and those of their sites in the perfect crystal)": ["8 Si at 2.45 (2.30)"], "largest move of a host atom, Å": 0.15, "swelling of the crystal at a fixed number of sites, Å³, from the stress": 8.6, "Bader charge, e": -1.47, "host atoms' median Bader charges, e": {"Co": -1.16, "Si": 0.58}}, "search": {"starts": 1}}, {"defect": "Pd on the Si site", "the added resistivity in the dilute limit, in µΩ·cm per at.%, as a mean over directions": {"r²SCAN": 26.3, "PBEsol": 25.8, "RPBE": 25.9, "LAK": 26.6}, "the methods' range, as % of their mean": 3, "that resistivity from the small cell, in r²SCAN": {"relaxed": 26.2, "with the host's atoms left on their sites": 26.0}, "the relaxed defect, in r²SCAN": {"nearest atoms' distances from it, Å (and those of their sites in the perfect crystal)": ["4 Co at 2.37 (2.30)", "6 Si at 2.70 (2.66)"], "largest move of a host atom, Å": 0.06, "swelling of the crystal at a fixed number of sites, Å³, from the stress": 5.3, "Bader charge, e": -0.34, "host atoms' median Bader charges, e": {"Co": -1.16, "Si": 0.58}}, "search": {"starts": 1}}], "where it sits": {"about": "Each place's energy over the lowest one's, in eV, with any host atom that it replaces returned to the crystal. Vibrations are left out, and this doesn't say how much dissolves. The energies depend on the host's chemical potentials, and are given at the two outer bounds, where one of its own point defects costs nothing. A compound that forms a second phase first can stop an eV or more short of either. A functional is left out if those defects lack it, or if in it they would form by themselves. A place that is lowest at both bounds is lowest at any composition, and otherwise these don't settle it.", "at the bound that is rich in Co": {"as an extra atom that has pushed Co off its site": {"r²SCAN": 0.13, "PBEsol": 0.11, "RPBE": 0.1}, "on the Co site": {"r²SCAN": 0.0, "PBEsol": 0.0, "RPBE": 0.0}, "on the Si site": {"r²SCAN": 1.16, "PBEsol": 1.26, "RPBE": 0.89}}, "at the bound that is rich in Si": {"as an extra atom that has pushed Co off its site": {"r²SCAN": 1.07, "PBEsol": 0.97, "RPBE": 1.01}, "on the Co site": {"r²SCAN": 0.0, "PBEsol": 0.0, "RPBE": 0.0}, "on the Si site": {"r²SCAN": 2.57, "PBEsol": 2.54, "RPBE": 2.24}}, "halfway between those": {"as an extra atom that has pushed Co off its site": {"r²SCAN": 0.6, "PBEsol": 0.54, "RPBE": 0.56}, "on the Co site": {"r²SCAN": 0.0, "PBEsol": 0.0, "RPBE": 0.0}, "on the Si site": {"r²SCAN": 1.86, "PBEsol": 1.9, "RPBE": 1.56}}}, "series": ["The resistivity of Pd between the sites in conductors for wiring", "The resistivity of foreign atoms between the sites of CoSi2", "The resistivity of Pd in place of an atom in conductors for wiring", "The resistivity of foreign atoms on the Co site of CoSi2", "The resistivity of foreign atoms on the Si site of CoSi2"], "structures, in r²SCAN": {"crystal": {"primitive vectors, Å": [[0.0, 2.658, 2.658], [2.658, 0.0, 2.658], [2.658, 2.658, 0.0]], "atoms, Å": ["Co 0 0 0", "Si 1.329 1.329 1.329", "Si 3.987 3.987 3.987"], "supercell, in primitive vectors": [[4, 0, 0], [0, 4, 0], [0, 0, 4]]}, "Pd as an extra atom that has pushed Co off its site": {"place in the crystal, Å": [2.658, 2.658, 0.032], "nearest atoms, from there": ["Pd 0 0 0", "Si -1.407 1.407 -1.449", "Si 1.407 -1.407 -1.449", "Si -1.407 -1.407 -1.449", "Si 1.407 1.407 -1.449", "Si -1.466 -1.466 1.334", "Si 1.466 1.466 1.334", "Si -1.466 1.466 1.334", "Si 1.466 -1.466 1.334", "Co 0 0 2.627", "Co 0 -2.592 2.645", "Co 2.592 0 2.645", "Co -2.592 0 2.645", "Co 0 2.592 2.645", "Co -2.683 -2.683 -0.053", "Co 2.683 2.683 -0.053", "Co -2.683 2.683 -0.053", "Co 2.683 -2.683 -0.053", "Co -2.667 0 -2.706", "Co 0 2.667 -2.706", "Co 0 -2.667 -2.706", "Co 2.667 0 -2.706"]}, "Pd on the Co site": {"place in the crystal, Å": [0.0, 0.0, 0.0], "nearest atoms, from there": ["Pd 0 0 0", "Si 1.413 1.413 1.413", "Si -1.413 -1.413 1.413", "Si -1.413 1.413 -1.413", "Si -1.413 1.413 1.413", "Si 1.413 -1.413 -1.413", "Si 1.413 -1.413 1.413", "Si 1.413 1.413 -1.413", "Si -1.413 -1.413 -1.413", "Co 2.67 2.67 0", "Co -2.67 -2.67 0", "Co 2.67 0 2.67", "Co 0 -2.67 2.67", "Co -2.67 0 -2.67", "Co 0 2.67 -2.67", "Co 0 2.67 2.67", "Co -2.67 0 2.67", "Co -2.67 2.67 0", "Co 0 -2.67 -2.67", "Co 2.67 0 -2.67", "Co 2.67 -2.67 0"]}, "Pd on the Si site": {"place in the crystal, Å": [1.329, 1.329, 1.329], "nearest atoms, from there": ["Pd 0 0 0", "Co -1.365 -1.365 -1.365", "Co 1.365 1.365 -1.365", "Co 1.365 -1.365 1.365", "Co -1.365 1.365 1.365", "Si 0 0 2.696", "Si 0 2.696 0", "Si -2.696 0 0", "Si 2.696 0 0", "Si 0 -2.696 0", "Si 0 0 -2.696", "Si 2.678 2.678 -0.004", "Si -2.678 -2.678 -0.004", "Si 2.678 -0.004 2.678", "Si 0.004 -2.678 2.678", "Si -2.678 -0.004 -2.678", "Si 0.004 2.678 -2.678", "Si -0.004 2.678 2.678", "Si -2.678 0.004 2.678", "Si -2.678 2.678 0.004", "Si -0.004 -2.678 -2.678", "Si 2.678 0.004 -2.678", "Si 2.678 -2.678 0.004"]}}, "run_times": ["r²SCAN relaxation of the perfect crystal in our DFT code (3 atoms): 4 s on 8 vCPUs (AMD EPYC).", "r²SCAN relaxations from several starts, without symmetry, in our DFT code, 4 runs (81 to 82 atoms): 545 to 788 s each on 16 vCPUs (AMD EPYC, AMD EPYC 9755, Intel Xeon, Intel Xeon 6975P-C).", "r²SCAN relaxation in our DFT code, 4 runs (192 to 193 atoms): 89 to 333 s each on 16 vCPUs (AMD EPYC 9755, Intel Xeon, Intel Xeon Platinum 8488C).", "r²SCAN search for lower electronic states in our DFT code, 3 runs (81 to 82 atoms): 227 to 518 s each on 16 vCPUs (AMD EPYC).", "PBEsol stresses of the perfect crystal, for its volume, in our DFT code (3 atoms): 7 s on 8 vCPUs (AMD EPYC).", "PBEsol search for lower electronic states in our DFT code, 3 runs (81 to 82 atoms): 88 to 157 s each on 16 vCPUs (AMD EPYC, Intel Xeon).", "RPBE stresses of the perfect crystal, for its volume, in our DFT code (3 atoms): 8 s on 8 vCPUs (AMD EPYC).", "RPBE search for lower electronic states in our DFT code, 3 runs (81 to 82 atoms): 90 to 216 s each on 16 vCPUs (AMD EPYC, Intel Xeon).", "r²SCAN residual resistivity in our DFT code, 8 runs (81 to 193 atoms): 57 to 875 s each on 16 vCPUs (AMD EPYC, AMD EPYC 9755, Intel Xeon, Intel Xeon 6975P-C).", "PBEsol residual resistivity in our DFT code, 3 runs (192 to 193 atoms): 148 to 238 s each on 16 vCPUs (AMD EPYC, Intel Xeon 6975P-C).", "RPBE residual resistivity in our DFT code, 3 runs (192 to 193 atoms): 145 to 251 s each on 16 vCPUs (AMD EPYC).", "LAK stresses of the perfect crystal, for its volume, in our DFT code (3 atoms): 12 s on 8 vCPUs (AMD EPYC).", "LAK residual resistivity in our DFT code, 3 runs (192 to 193 atoms): 201 to 276 s each on 16 vCPUs (AMD EPYC, Intel Xeon).", "r²SCAN single point on the perfect supercell in our DFT code, 2 runs (81 to 192 atoms): 10 to 18 s each on 16 vCPUs (AMD EPYC).", "PBEsol single point on the perfect supercell in our DFT code (192 atoms): 19 s on 16 vCPUs (AMD EPYC).", "RPBE single point on the perfect supercell in our DFT code (192 atoms): 17 s on 16 vCPUs (AMD EPYC).", "r²SCAN stresses of the perfect crystal, for its volume, in our DFT code (3 atoms): 13 s on 8 vCPUs (AMD EPYC)."]}